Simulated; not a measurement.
{"series": "Cl on As's site in different crystals, at a charge of 0, as a scatterer of heat", "what_changes": "the host, in order of its own conductivity", "about": "These values are gathered from the members' own records, and the series may have further members that aren't given here. A pair of members is compared in the methods that have both. The methods disagree on it if two put it in opposite orders, each by more than any stated margin, and it's otherwise too close to tell if one is within that margin. Signs are counted likewise. A percentage is null where the mean size is within the margin. Agreement between methods doesn't show that they're right.", "quantities": [{"quantity": "the thermal resistivity that 1e20 defects per cm³ add at 300 K, in m K/kW", "methods_and_checks": ["Each value is from VASP's force constants in that method, our T-matrix for one defect, and phono3py's Boltzmann equation, with our own sum over the three lowest branches. HSE06 and PBEsol take part of their force constants from r²SCAN, so the three aren't independent. Scattering by free carriers is left out, and for dopants that give them the measured added resistivity is typically four times r²SCAN's. For other impurities r²SCAN's is typically off by a factor of 1.6, either way. Both missed our pass mark of 1.5. Defects nearly always lower the conductivity, so the tally of signs says little here."], "members": [{"member": "GaAs", "note": "It's rough in every method, for a reason that its own record gives. In r²SCAN the guest has moved 1.0 Å off the site of the As that it replaces, so it isn't a plain substitution.", "r²SCAN": 48.4, "HSE06": 49.5, "PBEsol": 50.1}, {"member": "BAs", "r²SCAN": 7.29, "HSE06": 7.08, "PBEsol": 7.19}], "agreement": {"all methods": {"on_each_member's_sign": {"agree": 2, "disagree": 0}, "on_each_pair's_order": {"agree": 1, "disagree": 0}}, "HSE06 against r²SCAN": {"on_each_member's_sign": {"agree": 2, "disagree": 0}, "on_each_pair's_order": {"agree": 1, "disagree": 0}, "mean_difference": 0.445, "mean_absolute_difference_as_percent_of_the_mean_size": 2.4, "mean_absolute_difference_in_changes_between_members_as_percent_of_their_mean_size": 3.2}, "PBEsol against r²SCAN": {"on_each_member's_sign": {"agree": 2, "disagree": 0}, "on_each_pair's_order": {"agree": 1, "disagree": 0}, "mean_difference": 0.8, "mean_absolute_difference_as_percent_of_the_mean_size": 3.2, "mean_absolute_difference_in_changes_between_members_as_percent_of_their_mean_size": 4.4}}}, {"quantity": "the fall in the conductivity, as a mean over directions, at 300 K with 1e20 defects per cm³, in per cent", "methods_and_checks": ["Each value is from VASP's force constants in that method, our T-matrix for one defect, and phono3py's Boltzmann equation, with our own sum over the three lowest branches. HSE06 and PBEsol take part of their force constants from r²SCAN, so the three aren't independent. Scattering by free carriers is left out, and for dopants that give them the measured added resistivity is typically four times r²SCAN's. For other impurities r²SCAN's is typically off by a factor of 1.6, either way. Both missed our pass mark of 1.5. Defects nearly always lower the conductivity, so the tally of signs says little here."], "members": [{"member": "GaAs", "note": "It's rough in every method, for a reason that its own record gives. In r²SCAN the guest has moved 1.0 Å off the site of the As that it replaces, so it isn't a plain substitution.", "r²SCAN": 67.6, "HSE06": 69.9, "PBEsol": 64.9}, {"member": "BAs", "r²SCAN": 91.3, "HSE06": 92.0, "PBEsol": 90.0}], "agreement": {"margin": 1.0, "all methods": {"on_each_member's_sign": {"agree": 2, "disagree": 0}, "on_each_pair's_order": {"agree": 1, "disagree": 0}}, "HSE06 against r²SCAN": {"on_each_member's_sign": {"agree": 2, "disagree": 0}, "on_each_pair's_order": {"agree": 1, "disagree": 0}, "mean_difference": 1.5, "mean_absolute_difference_as_percent_of_the_mean_size": 1.9, "mean_absolute_difference_in_changes_between_members_as_percent_of_their_mean_size": 6.8}, "PBEsol against r²SCAN": {"on_each_member's_sign": {"agree": 2, "disagree": 0}, "on_each_pair's_order": {"agree": 1, "disagree": 0}, "mean_difference": -2.0, "mean_absolute_difference_as_percent_of_the_mean_size": 2.5, "mean_absolute_difference_in_changes_between_members_as_percent_of_their_mean_size": 5.9}}}, {"quantity": "the guest's mean stiffness against being moved alone, as a change in per cent from that of the atom that it replaces", "methods_and_checks": ["Each value is from VASP's force constants in that method, our T-matrix for one defect, and phono3py's Boltzmann equation, with our own sum over the three lowest branches. HSE06 and PBEsol take part of their force constants from r²SCAN, so the three aren't independent. Scattering by free carriers is left out, and for dopants that give them the measured added resistivity is typically four times r²SCAN's. For other impurities r²SCAN's is typically off by a factor of 1.6, either way. Both missed our pass mark of 1.5."], "members": [{"member": "GaAs", "note": "It's rough in every method, for a reason that its own record gives. In r²SCAN the guest has moved 1.0 Å off the site of the As that it replaces, so it isn't a plain substitution.", "r²SCAN": -68.0, "HSE06": -70.0, "PBEsol": -70.0}, {"member": "BAs", "r²SCAN": -63.0, "HSE06": -61.0, "PBEsol": -67.0}], "agreement": {"margin": 2.0, "all methods": {"on_each_member's_sign": {"agree": 2, "disagree": 0}, "on_each_pair's_order": {"agree": 1, "disagree": 0}}, "HSE06 against r²SCAN": {"on_each_member's_sign": {"agree": 2, "disagree": 0}, "on_each_pair's_order": {"agree": 1, "disagree": 0}, "mean_difference": 0.0, "mean_absolute_difference_as_percent_of_the_mean_size": 3.1, "mean_absolute_difference_in_changes_between_members_as_percent_of_their_mean_size": 80.0}, "PBEsol against r²SCAN": {"on_each_member's_sign": {"agree": 2, "disagree": 0}, "on_each_pair's_order": {"agree": 1, "disagree": 0}, "mean_difference": -3.0, "mean_absolute_difference_as_percent_of_the_mean_size": 4.6, "mean_absolute_difference_in_changes_between_members_as_percent_of_their_mean_size": 40.0}}}]}